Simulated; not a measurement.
{"fragment": "SiH2CH3", "formula": "SiCH5", "covered_by": "O*, 13 in the cell, or 13.4 a nm²", "face": "CsCl-type RuSi(110)", "about": "Part of a network of reactions for the thermal atomic layer deposition of RuSi on itself. The slab was cut from the crystal at rev-vdW-DF2's lattice (a = 2.931 Å), and is 6.3 Å thick, with its lowest 50% of atoms held and Ru and Si outermost. In rev-vdW-DF2 it had the lowest surface energy of 8 endings of 5 low-index faces that aren't polar, each in its smallest cell, at chemical potentials midway between those of the film's equilibria with its two neighbouring solids. In rev-vdW-DF2's tests of this slab with Cl, CO and an adatom, a finer k-mesh than the energies' moved an energy of adsorption by up to 0.03 eV (1.5%), a wider cell (where the site was the same) by 0.02 eV (1.1%), and more held layers by 0.04 eV (2.2%), where the percentages are of those energies' mean size. The film is taken to be this form of the crystal, though it may grow in another, or be amorphous.", "method": "Plane-wave PAW DFT in our DFT code. rev-vdW-DF2 made the structures and vibrations, from starts that learned potentials proposed, and r²SCAN+rVV10, optB88-vdW and RPBE are single points on those structures. optB88-vdW is close kin to rev-vdW-DF2, so their agreement shows little. RPBE has no dispersion, so it binds large fragments too weakly, to the slab and to each other. A star marks what is adsorbed. Energies are electronic, with no zero-point energy unless they say so. PET-MAD ran with D3 dispersion. The slab is Ru32Si32, with its lowest 32 atoms held, in a cell of 0.97 nm² by 25 Å, with a dipole correction. Its k-mesh is 2×2 shifted for structures and 3×3 for energies, which are extrapolated from a Gaussian smearing of 0.2 eV. Each energy had a search for lower electronic states. rev-vdW-DF2's also tested for a magnet, and the other methods have spin only where it found one. In a bond or a structure the slab's atoms are marked (s) and the layer's (l), and z is from the slab's highest atom under the layer alone. Atoms count as bonded within 1.22 times the sum of their covalent radii plus 0.1 Å, and hollows of different stacking aren't told apart. Wavenumbers are with the slab held still, so by the reduced mass the stretch of a bond to one of its atoms is too low, by up to about half where that atom is much the lighter. The layer is held still too, so the stretch of a heavy atom's bond to one of its light atoms can be several times too low. The layer's copies are spectators, and whatever the equation names is added to them. Every structure has that same count, which stay whole on the slab but are arranged anew, and its energy is taken against the layer alone, as its own search arranged it, which needn't be the lowest way. What is added can squeeze the spectators into the rest of a small cell, which can cost more than on a wide face at this coverage. Only a metal atom that is added, bare or in a complex, may bond to spectators, and not if one of its ligands is their like. Any other bond to one counts as another species, and so as another step. Whether such a layer would form, or last at a process's temperature, isn't tested here.", "the_layer_alone_in_rev-vdW-DF2": {"copies_by_their_bonds": {"O to 2 Ru and 1 Si": 5, "O to 2 Si": 5, "O to 1 Ru and 2 Si": 2, "O to 1 Ru and 1 Si": 1}, "copies_under_a_slab_atom": 1, "it_rebuilds_the_face": "It moves atoms of the slab by up to about 1.5 Å."}, "known_errors": ["Against 9 binding energies of H, O and small molecules on Ru, Rh and Ir, derived from measurements, the mean absolute error was 0.33 eV (29% of the mean size) in rev-vdW-DF2, 0.49 (43%) in r²SCAN+rVV10, 0.33 (29%) in optB88-vdW and 0.29 (25%) in RPBE. In rev-vdW-DF2, all of them were too strong. RPBE's error is mostly that of NH₃ and two alkanes, which it binds too weakly or not at all. In rev-vdW-DF2, 7 differences between them of over 0.2 eV (0.61 on average) were 25% off, and 100% had the right sign. So rev-vdW-DF2 missed our pass mark (0.2 eV and 25%, with differences under 50% off and 85% right in sign). Trends between faces are barely tested. No measured case had a halogen, a precursor or a large ligand, or was on Mo or a compound.", "That check is of clean faces. Among spectators only two values were checked, water's binding among O on Ru and CO's barrier to burning among O on Rh (with 0.44 of a layer, against the measured 0.5), and the mean absolute error was 0.18 eV (20% of the mean size) in rev-vdW-DF2, 0.33 (37%) in r²SCAN+rVV10, 0.18 (21%) in optB88-vdW and 0.27 (30%) in RPBE. These are too few for a pass.", "A lower arrangement may exist. A fragment that is no step's reactant has seldom had such a start.", "Of 161 random states and tops on covered faces, a search twice as long from another seed found one lower by over 0.1 eV for 29 (18%), by 1.12 eV at most, and only a higher one for 25. It found one for 1 of the 2 that had none.", "In 14 random cases with no spin in the narrower cells, VASP's r²SCAN+rVV10 gave the saddles' heights over their two ends within 0.008 eV of this program's on average (1.0% of their mean size), and 0.04 eV at worst."], "search": "The learned potential PET-MAD relaxed 128 starts, and then 128 changes to the lowest. Some were set aside, as it bonded to a spectator (68 starts); one of the slab's atoms left its site (8 starts); two spectators came within bonding distance (5 starts); it broke up (1 start). Another learned potential relaxed the lowest again. DFT relaxed 4 of the proposed structures.", "reaction": "CH4(g) + SiH4(g) → SiH2CH3* + 1.5 H2(g)", "its_energy_eV": {"covered": {"rev-vdW-DF2": 0.41, "r²SCAN+rVV10": 0.54, "optB88-vdW": 0.09, "RPBE": 1.14, "range": "1.05 eV, 193% of their mean size (0.45 eV without RPBE)", "signs": "agree"}, "clean": {"rev-vdW-DF2": -1.16, "r²SCAN+rVV10": -1.26, "optB88-vdW": -1.04, "RPBE": -0.43}}, "rise_from_the_clean_face_eV": {"rev-vdW-DF2": 1.57, "r²SCAN+rVV10": 1.8, "optB88-vdW": 1.14, "RPBE": 1.57, "range": "0.66 eV, 43% of their mean size (0.66 eV without RPBE)", "signs": "agree"}, "in_rev-vdW-DF2": {"bonded": "Si to 1 Ru and 1 Si", "bonded_on_the_clean_face": "Si to 2 Ru; H to 1 Ru", "bonds_to_the_slab_Å": {"Si5–Ru(s)": [2.45], "Si5–Si(s)": [2.9]}, "own_bonds_Å": {"C1–H2": 1.1, "C1–H3": 1.1, "C1–H4": 1.1, "C1–Si5": 1.88, "Si5–H6": 1.5, "Si5–H7": 1.51}, "bader_charge_e": 0.27, "bader_charges_e": {"C1": -0.71, "H2": 0.03, "H3": 0.02, "H4": 0.04, "Si5": 2.18, "H6": -0.63, "H7": -0.66}, "work_function_eV": {"the_layer_alone": 5.47, "with_it": 5.39}, "wavenumbers_cm-1": "62 85 131 163 204 252 432 631 660 693 857 886 903 1229 1392 1409 2063 2114 2943 3024 3056", "to_the_nearest_spectators_Å": ["H4–O(l) 2.43", "H2–O(l) 2.72", "H6–O(l) 3.13"], "structure_Å": "C1 0.00 0.00 2.30; H2 -1.04 0.05 1.94; H3 0.01 0.20 3.38; H4 0.39 -1.01 2.12; Si5 1.06 1.33 1.49; H6 0.64 2.67 1.99; H7 2.47 1.13 2.01; Si(s) 3.18 1.88 -0.41; Ru(s) 0.96 1.65 -0.93; O(l) 0.16 -1.94 -0.11; O(l) -3.45 0.96 1.09; O(l) -0.11 5.59 1.14"}, "notes_on_the_results": {"doubts": ["SiH2CH3*, with the layer, moves an atom of the slab by about 2.06 Å, so it doesn't simply lie on the face as that was cut."]}, "run_times": ["a search for a fragment's layers with the learned potential PET-MAD (84 atoms): 2,364 s on 16 vCPUs (AMD EPYC).", "anneals by molecular dynamics, and relaxations with a learned potential, and not DFT (77 atoms): 100 s on one shared H100.", "relaxations with a learned potential, and not DFT, 2 runs (77 to 84 atoms): 1 to 2 s each on one shared H100.", "rev-vdW-DF2 relaxation of a slab in our DFT code, 9 runs (77 to 84 atoms): 63 to 679 s each on 16 vCPUs (AMD EPYC, Intel Xeon).", "rev-vdW-DF2 single point on a slab in our DFT code, with a search for lower electronic states, 6 runs (77 to 84 atoms): 14 to 746 s each on 16 vCPUs (AMD EPYC, Intel Xeon).", "a search for a fragment's poses with the learned potential PET-MAD (71 atoms): 191 s on 16 vCPUs (AMD EPYC).", "a search for a fragment's poses among spectators with the learned potential PET-MAD (84 atoms): 903 s on 16 vCPUs (Intel Xeon).", "r²SCAN+rVV10 single point on a slab in our DFT code, with a search for lower electronic states, 3 runs (77 to 84 atoms): 197 to 315 s each on 16 vCPUs (Intel Xeon).", "optB88-vdW single point on a slab in our DFT code, with a search for lower electronic states, 3 runs (77 to 84 atoms): 38 to 61 s each on 16 vCPUs (AMD EPYC, Intel Xeon).", "RPBE single point on a slab in our DFT code, with a search for lower electronic states, 3 runs (77 to 84 atoms): 25 to 29 s each on 16 vCPUs (AMD EPYC).", "rev-vdW-DF2 force constants of an adsorbate by finite differences in our DFT code, 2 runs (84 atoms): 194 to 286 s each on 16 vCPUs (AMD EPYC)."]}